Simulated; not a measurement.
{"formula": "ScIr3B2", "space_group": "P6/mmm", "property": "vacancy", "of": {"defect": "B vacancy", "charge": 0}, "method": {"name": "r²SCAN supercell, relaxed in a fixed cell", "program": "dft", "known_error": "In 25 pure metals the vacancy's energy was 0.3 eV from the measured one on average and up to 1.1 eV off; no alloy or metallic compound was checked, and of magnetic compounds only two oxides, whose O vacancies were 0.3 and 0.9 eV too high."}, "notes": ["It is in an antiferromagnetic supercell of 72 atoms that repeats every 10.3 Å.", "The values leave out spin–orbit coupling.", "The remaining notes are on the crystal's structure and ground state.", "r²SCAN can give a metal moments that are too large, or that the real one lacks, and can choose the wrong order."], "caution": "Some of these results are doubtful; see the notes after them.", "values": {"formation_energy_with_its_atom_put_in_its_element_eV": -0.17, "the_same_with_no_atom_moved_eV": 0.32, "element_as": "α-rhombohedral B (space group R-3m)", "change_of_net_moment_muB": 0.0}, "structure": {"cell": {"a": 5.54, "c": 2.901}, "sites": [["Sc", "1a", 0, 0, 0], ["Ir", "3g", 0.5, 0, 0.5], ["B", "2c", "1/3", "2/3", 0]], "relaxed_in": "r²SCAN", "starting_structure": "a calculated one from the Materials Project"}, "ground_state": {"method": "r²SCAN", "program": "dft", "energy_above_hull_meV_per_atom": 57, "magnetic_order": "antiferromagnetic", "kind_of_order_is_decided_in_this_method": false}, "notes_on_the_results": {"notes": ["Another defect let the crystal relax to a form that is 3 meV per atom lower, so the crystal may be unstable, though in a metal so small a gain may come from the sampling of k-points.", "Since its energy is below zero, the perfect crystal would give up some B to the element. The energy with no atom moved is rough, since it adds the gain by relaxing as found on the relaxation's coarser k-points.", "Relaxing moves the nearest atoms: 6 Ir by 0.01 Å outwards.", "The final run's finer k-points lowered the vacancy's energy by 0.17 eV, which is included. A learned potential (PET-OMat) gave DFT its first guess. It finds the crystal itself ready to distort, which may be its own error, so it didn't look for other minima, and one may be lower.", "The remaining notes are on the crystal's structure and ground state.", "The magnetic order is undecided, since the lowest states are too close to rank with confidence."]}, "run_times": {"this_property": ["The learned potential PET-OMat, relaxations of a supercell with a vacancy (71 atoms, 1 defect position): 34 s on 16 vCPUs (AMD EPYC).", "r²SCAN relaxation in a fixed cell, 2 runs (3×3×3 k-mesh, spin-polarised): 1.9 min (72 atoms, 4 steps) and 2.1 min (71 atoms, 5 steps) on 16 vCPUs (AMD EPYC).", "r²SCAN single point, 3 runs (spin-polarised): from 31 s (12 atoms, 1,134 k-points) to 5.4 min (71 atoms, 189 k-points) on 16 vCPUs (AMD EPYC), summing to 6.9 min.", "r²SCAN single point (12 atoms, 162 k-points, spin-polarised): 23 s on 4 vCPUs (AMD EPYC).", "Together these used 3.1 vCPU-hours.", "Its runs, timed or not, include those on the perfect crystal, but not any shared ones behind its element's energy."]}}